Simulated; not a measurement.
{"formula": "YIrAs", "space_group": "P-62m", "property": "optical response and colour of a metal", "method": {"name": "r²SCAN", "program": "dft", "known_error": "In our tests on 21 metals, its reflectance near 633 nm missed the measured one by 4 percentage points in the median, but by 19 to 28 in copper, TiN and AuAl₂, and in an earlier test by 38 in VN."}, "notes": ["The spectrum is that of independent particles, without local fields or spin–orbit coupling. The free electrons' damping isn't calculated, but taken as 0.1 eV. The transitions between bands are smeared by 0.1 eV, and their lifetimes, which would smooth peaks and dips, are left out.", "A reflectance is a flat surface's at normal incidence, and the colour is that of its mirror reflection in daylight. They and ε are means over polarisations. The film is free-standing and has that mean ε, and the sunlight is AM1.5G. The sphere is far smaller than the wavelength, and a value for a range is a mean over photon energy. The dip is the lowest clear local minimum from 390 to 750 nm, and its place is only rough.", "The lowest plasmon is taken as the first energy at which ε₁ rises through zero with an ε₂ under 2, or under 5 if that zero is sharp. The strongest peak of energy loss can lie far higher. Over 8 eV ε₁ often grazes zero, so the plasmon can be many eV wide, and another zero could have counted. Its energy hasn't been tested against measurement."], "caution": "The crystal's structure or ground state is in some doubt; see the notes after the results.", "values": {"unscreened_plasma_energy_of_free_electrons_eV": 2.59, "least_unscreened_plasma_energy_over_polarisations_eV": 1.53, "polarisation_of_plasmon_and_onset": "along c", "lowest_plasmon_eV": 18.45, "interband_onset_eV": null, "reflectance_percent": {"450 nm": 41, "550 nm": 45, "633 nm": 49, "650 nm": 49}, "permittivity_at_633_nm": {"ε1": 6.4, "ε2": 17}, "dip_in_reflectance": {"wavelength_nm": 460, "reflectance_percent": 40}, "interband_ε2": {"0.5 eV": 30, "0.75 eV": 36, "1 eV": 27, "1.25 eV": 16, "1.5 eV": 19, "2 eV": 16, "3 eV": 15, "5 eV": 11}, "colour_CIELAB": {"L*": 73, "a*": 3, "b*": 5, "C*": 6}, "sunlight_absorbed_by_an_opaque_piece_percent": 51, "daylight_through_a_10_nm_film_percent": 30, "width_of_hyperbolic_range_eV": 0.0, "absorption_of_a_small_sphere_in_water_um2_per_um3": {"400 to 700 nm": 12, "700 to 1350 nm": 5.0}, "mean_interband_ε2_from_800_to_2500_nm": 26}, "structure": {"cell": {"a": 6.719, "c": 4.201}, "sites": [["Y", "3f", 0.4206, 0, 0], ["Ir", "3g", 0.76, 0, 0.5], ["As", "1a", 0, 0, 0], ["As", "2d", "1/3", "2/3", 0.5]], "relaxed_in": "r²SCAN", "starting_structure": "a calculated one from the Alexandria database"}, "ground_state": {"method": "r²SCAN", "program": "dft", "energy_above_hull_meV_per_atom": 120, "magnetic_order": "none"}, "notes_on_the_results": {"notes": ["The free electrons' plasma energy is 2.59 eV (1.5 across c and 3.9 along c). The plasmon is given for light polarised along c, where the crystal conducts best. That polarisation's ε₁ first rises through zero at 0.59 eV, but with an ε₂ of 50 that is too damped to count as a plasmon. The lowest zero that is sharp, or has little loss, is the plasmon at 18.45 eV.", "Up to 8 eV, the mean ε₂ of the transitions between bands has local peaks of 40 at 0.8 eV and 17 at 3.2 eV. For light polarised along c, the ε₂ of the transitions between bands is already over 1 at 0.3 eV, the lowest energy that is looked at, so no onset is given. A clear window, in which it stays under 1 just above the plasmon, is looked for only where the plasmon lies under 5 eV.", "At 633 nm, by axis, ε is 11 + 17i across c and −3.5 + 17i along c. Depending on the polarisation, it reflects 45% across c and 55% along c, a contrast of 10 points.", "The absorption of a small sphere of it in water has no strong, clear peak between 0.5 and 5 eV, but rises to 44 μm² per μm³ by 5 eV. The sphere's plasmon needs ε₁ near −3.5 and a small ε₂.", "From 4.52 eV to 7.09 eV, ε₁ is negative for one polarisation and positive for another, and that is the widest of several such stretches. But to count as hyperbolic it has to be larger in size than ε₂ in both, and no such range is 0.05 eV wide. Within that stretch it comes nearest at 6.61 eV, where ε is −1.5 + 7.0i across c and 1.8 + 8.2i along c.", "The remaining notes are on the crystal's structure and ground state.", "Another structure of this formula, one built by analogy with a form of LaIrAs, in space group I4_1md, lies 23 meV per atom below the crystal."]}, "run_times": {"this_property": ["r²SCAN single point with independent-particle optics (9 atoms, 490 k-points, 144 bands, k·p interpolation between the k-points): 92 s on 4 vCPUs (AMD EPYC)."]}}